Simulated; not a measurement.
{"formula": "La2Au3Ga4Ge", "space_group": "P-4m2", "property": "Mössbauer parameters", "of": {"nucleus": "197Au"}, "method": {"name": "r²SCAN", "program": "dft", "known_error": "Those of linear gold(I) were 11 to 38% too small, and those of square-planar gold(III) up to 1.9 mm/s off, most of all where the measured one is near zero."}, "notes": ["Spin–orbit coupling is left out, which can move the gradients at and beside Au. In our tests it moved some heavy elements' by next to nothing, and Bi's in Bi₂Se₃ by over half.", "The line was fitted to shifts from −1.47 to +2.45 mm/s, so one outside that range may be further off."], "caution": "Some of these results are doubtful; see the notes after them.", "values": {"sites": {"Au1": {"isomer_shift_mm_per_s": null, "quadrupole_splitting_mm_per_s": -2.03, "Vzz_1e21_V_per_m2": -19.2, "asymmetry": 0, "Vzz_axis": "along c"}, "Au2": {"isomer_shift_mm_per_s": null, "quadrupole_splitting_mm_per_s": -0.18, "Vzz_1e21_V_per_m2": -1.71, "asymmetry": 0.08, "Vzz_axis": "at right angles to c"}}}, "structure": {"cell": {"a": 4.466, "c": 10.422}, "sites": [["La", "2g", 0, 0.5, 0.2491], ["Au", "1a", 0, 0, 0], ["Au", "2g", 0, 0.5, 0.6277], ["Ga", "1c", 0.5, 0.5, 0.5], ["Ga", "1d", 0, 0, 0.5], ["Ga", "2g", 0, 0.5, 0.868], ["Ge", "1b", 0.5, 0.5, 0]], "relaxed_in": "r²SCAN", "starting_structure": "a calculated one from the Alexandria database"}, "ground_state": {"method": "r²SCAN", "program": "dft", "energy_above_hull_meV_per_atom": 12, "magnetic_order": "none"}, "notes_on_the_results": {"notes": ["The parameters are for atoms at rest. Velocities are for the γ ray of 77.3 keV. The splitting has the sign of eQVzz, for the ground level's tabulated quadrupole moment Q of +547 mb (Stone, IAEA, INDC(NDS)-0833, 2021). A site's number counts its element's sites in the structure's order.", "At Au1 the isomer shift comes out as +3.62 mm/s.", "At Au2 the isomer shift comes out as +4.41 mm/s.", "At Au2, a coarser mesh of k-points changes the quadrupole splitting by 0.03 mm/s.", "By Löwdin's projections in the DFT code, Au1's d orbitals hold 9.56 electrons, and dxy + dx²−y² − (dxz + dyz)/2 − dz² is 0.00, with z along the axis of Vzz; Au2's d orbitals hold 9.51 electrons, and dxy + dx²−y² − (dxz + dyz)/2 − dz² is 0.00, with z along the axis of Vzz. These counts move charge from anions to cations, so they compare only between sites with like neighbours, and to about 0.03 electron. A positive imbalance makes Vzz more positive, but uneven p orbitals, which aren't counted, often outweigh it.", "The isomer shift is against a source in Pt, from the density at the nucleus by a straight line that is fitted to the measured shifts of 12 sites. It misses those by nearly a fifth of their range, so the shift isn't given as a value."]}, "run_times": {"this_property": ["r²SCAN single point with electric field gradients (10 atoms, 1,960 k-points): 2.0 min on 4 vCPUs (Intel Xeon).", "r²SCAN single point with electric field gradients on a coarser k-mesh as a check (10 atoms, 864 k-points): 49 s on 4 vCPUs (Intel Xeon).", "r²SCAN single point (10 atoms, 432 k-points): 52 s on 4 vCPUs (AMD EPYC).", "Together these used 15 vCPU-minutes."]}}